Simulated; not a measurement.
{"subject": "Diffusion of B as an interstitial, or on a site beside an interstitial Si atom, at charge +1, along the Σ11 (113)[1-10] symmetric tilt boundary of Si (diamond)", "series": ["Interstitials diffusing along the Σ11 (113)[1-10] symmetric tilt boundary of Si (diamond), in which the moving element or its charge changes", "Diffusion of B as an interstitial, or on a site beside an interstitial Si atom, at charge +1, along grain boundaries of Si (diamond), in which the boundary changes"], "method": "Plane-wave PAW r²SCAN, at a cutoff of 300 eV, with no spin–orbit coupling, zero-point energy, tunnelling or entropy. The periodic cell has 240 sites and one defect, 11.5 Å from its images. Its size is fixed, as are the atoms at its second boundary, 16.9 Å away. The perfect crystal's cell has 216 sites, and meshes that are about as dense. A learned potential proposed the defect's forms and the hops between them, some of several atoms at once, within about 4.5 Å of the boundary. An optimiser of ours then relaxed on r²SCAN's forces the forms that might be lowest, and the forms and saddles of the lowest routes, aiming at 0.03 eV/Å, on 4 k-points and with a Gaussian smearing of 0.01 eV. Those runs had no spin. Hops in which atoms pass from site to site in a ring round the cell were left out. Each relaxed hop was traced from end to end, in steps that move no atom by more than about 0.7 Å, so a short one may have no points but its ends and its top. No frequencies were calculated. Each energy is a single point on 4 k-points, with a search for lower electronic states, extrapolated from a smearing of 0.01 eV. In the hybrids that search is the program's lighter one. The other methods are such single points on r²SCAN's deciding structures, on 4 k-points, scaled to their own volume of Si: HSE06 (300 eV, lengths × 0.999), DD-PBE0 (300 eV, lengths × 1.0024) and PBEsol (300 eV, lengths × 0.9978). Lengths, charges and moments are r²SCAN's. DD-PBE0 is a dielectric-dependent hybrid, whose share of exact exchange, 0.085, is one over r²SCAN's electronic permittivity of the host. The cell's charge is fixed, on a uniform background, with no correction for its images. Levels are means over the k-points, counted from the perfect crystal's valence edge. One with little share near the defect is the host's. The cell's charge bends the bands, and so shifts them by tenths of an eV or more. A route is a chain of hops that carries B on without end, at least partly along the named direction, and its migration barrier is its highest point over that defect's lowest form. A guest and its vacancy or extra atom travel together, within about half the cell's width, so routes on which they part are left out. Each migration barrier counts from the lowest state in its own cell, so where the boundary binds the mover it can have a higher one than the crystal and still carry more.", "known_errors": "In random cases with a gap, a second search, twice as hard and on another potential, changed the easiest direction's value by 0.14 eV on average (10% of the mean value), and by over 0.1 eV in 2 of 12, and the other direction's by 0.05 eV on average (3% of the mean value), and by over 0.1 eV in 1 of 10. In tests, mostly of metals' grain boundaries, a new search in a cell of about twice the area changed the easiest direction's value by 0.15 eV on average (8% of the mean value), and by over 0.1 eV in 7 of 12, and the other direction's by 0.13 eV on average (6% of the mean value), and by over 0.1 eV in 3 of 11. One ordered boundary or interface at 0 K isn't a real one, which is more disordered and has many routes.", "lab_check": "Too few measurements could be compared to pass or fail our migration barriers in semiconductors. The mean error of r²SCAN was 1.39 eV for 5 activation energies of guests in polycrystalline Si, two of them of one guest (51% of their size, with 4 of ours too low). A dopant's measured one includes the cost of forming the defect that carries it, which a migration barrier doesn't. Counted instead from the dopant on its site, as we did only afterwards, As's two values are 30 and 33% too low.", "clean_boundary": {"method": "r²SCAN", "crystal": "diamond", "sigma": 11, "disorientation_deg": 50.48, "energy_J_m2": 0.454, "excess_volume_A": 0.49, "work_of_separation_J_m2": 2.76, "roomiest_hole_radius_A": 3.09, "roomiest_hole_radius_in_the_bulk_A": 2.36, "repeat_in_coincidence_cells": 2, "found_by": "A search of 7,319 trials on interatomic potentials, ranked by the learned PET-MAD, varied the grains' slide, the boundary's number of atoms and its repeat, at the crystal's composition. r²SCAN relaxed the lowest candidates, and this is the lowest of those that ended soundly, or the simplest that ties with it."}, "gap_of_the_perfect_crystal_eV": {"r²SCAN": 0.77, "HSE06": 1.13, "DD-PBE0": 0.99, "PBEsol": 0.47}, "in_the_perfect_crystal": [{"defect": "B as an interstitial, or on a site beside an interstitial Si atom", "searched": {"PET-MAD": {"starts": 104, "forms": 11, "paths": 162}, "r²SCAN": {"forms": 10, "paths": 4, "further_tops_looked_at": 15}}, "forms": [{"form": "A", "B": {"neighbours_A": {"Si": [2.02, 2.1, 2.25, 2.25, 2.25]}, "next_atom_beyond_those_A": 3.75, "Voronoi_volume_A3": 14.6, "from_the_nearest_Si_site_A": 0.05, "Bader_charge_e": -1.56}, "Si_atom_farthest_off_a_site": {"neighbours_A": {"B": [2.02]}, "next_atom_beyond_those_A": 2.51, "Voronoi_volume_A3": 14.7, "from_the_nearest_Si_site_A": 1.97}, "B_to_that_A": 2.02, "host_atoms_well_off_their_sites": 1, "levels": {"r²SCAN": {"highest_filled": {"eV": -0.17, "share_near_the_defect": 0.03}, "lowest_empty": {"eV": 0.86, "share_near_the_defect": 0.22}}, "HSE06": {"highest_filled": {"eV": -0.17, "share_near_the_defect": 0.04}, "lowest_empty": {"eV": 1.21, "share_near_the_defect": 0.22}}}, "over_the_lowest_form_eV": {"r²SCAN": 0.0}}, {"form": "B", "B": {"neighbours_A": {"Si": [1.86, 1.86]}, "next_atom_beyond_those_A": 3.12, "Voronoi_volume_A3": 21.3, "from_the_nearest_Si_site_A": 1.17, "Bader_charge_e": -1.3}, "levels": {"r²SCAN": {"highest_filled": {"eV": -0.17, "share_near_the_defect": 0.03}, "lowest_empty": {"eV": 0.77, "share_near_the_defect": 0.38}}}, "over_the_lowest_form_eV": {"r²SCAN": 0.65}}], "main_hops": [{"hop": 1, "between_forms": ["one that isn't listed", "A"], "atoms_that_move_A": [["Si", 1.64], ["B", 1.04]], "B_at_the_top": {"neighbours_A": {"Si": [1.9, 1.95, 2.08]}, "next_atom_beyond_those_A": 3.05, "Voronoi_volume_A3": 18.2, "Bader_charge_e": -1.8}, "levels": {"r²SCAN": {"highest_filled": {"eV": -0.17, "share_near_the_defect": 0.06}, "lowest_empty": {"eV": 0.41, "share_near_the_defect": 0.51}}}, "top_over_the_lowest_form_eV": {"r²SCAN": 0.67}}, {"hop": 2, "between_forms": ["B", "A"], "atoms_that_move_A": [["Si", 1.29], ["B", 1.13], ["Si", 0.89]], "B_at_the_top": {"neighbours_A": {"Si": [1.86, 1.93]}, "next_atom_beyond_those_A": 2.82, "Voronoi_volume_A3": 20.2, "Bader_charge_e": -1.34}, "levels": {"r²SCAN": {"highest_filled": {"eV": -0.17, "share_near_the_defect": 0.06}, "lowest_empty": {"eV": 0.83, "share_near_the_defect": 0.32}}, "HSE06": {"highest_filled": {"eV": -0.17, "share_near_the_defect": 0.06}, "lowest_empty": {"eV": 1.2, "share_near_the_defect": 0.3}}}, "top_over_its_two_ends_eV": {"r²SCAN": [0.09, 0.74]}, "top_over_the_lowest_form_eV": {"r²SCAN": 0.74}}], "lowest_route_in_any_direction": {"hops_in_a_repeat": 8, "repeat_A": 3.85, "highest_hop": 2, "migration_barrier_eV": {"r²SCAN": 0.74, "HSE06": 0.76, "DD-PBE0": 0.82, "PBEsol": 1.13}}}], "at_the_boundary": [{"defect": "B as an interstitial, or on a site beside an interstitial Si atom", "searched": {"PET-MAD": {"starts": 203, "forms": 133, "paths": 295}, "r²SCAN": {"forms": 39, "paths": 18, "further_tops_looked_at": 66}}, "forms": [{"form": "A", "B": {"height_A": 0.0, "neighbours_A": {"Si": [2.07, 2.14, 2.2, 2.2, 2.2]}, "next_atom_beyond_those_A": 3.62, "Voronoi_volume_A3": 13.6, "from_the_nearest_Si_site_A": 0.04, "Bader_charge_e": -1.54}, "Si_atom_farthest_off_a_site": {"height_A": 0.0, "neighbours_A": {"B": [2.07]}, "next_atom_beyond_those_A": 2.51, "Voronoi_volume_A3": 24.4, "from_the_nearest_Si_site_A": 2.06}, "B_to_that_A": 2.07, "host_atoms_well_off_their_sites": 1, "levels": {"r²SCAN": {"highest_filled": {"eV": -0.32, "share_near_the_defect": 0.01}, "lowest_empty": {"eV": 0.53, "share_near_the_defect": 0.44}}, "HSE06": {"highest_filled": {"eV": -0.32, "share_near_the_defect": 0.01}, "lowest_empty": {"eV": 0.88, "share_near_the_defect": 0.44}}}, "over_the_lowest_form_eV": {"r²SCAN": 0.0}}, {"form": "B", "B": {"height_A": 0.0, "neighbours_A": {"Si": [2.02, 2.11, 2.23, 2.23, 2.28]}, "next_atom_beyond_those_A": 3.55, "Voronoi_volume_A3": 13.9, "from_the_nearest_Si_site_A": 0.09, "Bader_charge_e": -1.62}, "Si_atom_farthest_off_a_site": {"height_A": 0.0, "neighbours_A": {"B": [2.02]}, "next_atom_beyond_those_A": 2.56, "Voronoi_volume_A3": 24.6, "from_the_nearest_Si_site_A": 1.94}, "B_to_that_A": 2.02, "host_atoms_well_off_their_sites": 1, "levels": {"r²SCAN": {"highest_filled": {"eV": -0.32, "share_near_the_defect": 0.01}, "lowest_empty": {"eV": 0.6, "share_near_the_defect": 0.49}}, "HSE06": {"highest_filled": {"eV": -0.32, "share_near_the_defect": 0.01}, "lowest_empty": {"eV": 0.96, "share_near_the_defect": 0.49}}}, "over_the_lowest_form_eV": {"r²SCAN": 0.06}}, {"form": "C", "B": {"height_A": 0.0, "neighbours_A": {"Si": [1.94, 1.97, 1.98]}, "next_atom_beyond_those_A": 3.44, "Voronoi_volume_A3": 22.5, "from_the_nearest_Si_site_A": 1.14, "Bader_charge_e": -1.89}, "host_atoms_well_off_their_sites": 1, "levels": {"r²SCAN": {"highest_filled": {"eV": -0.33, "share_near_the_defect": 0.0}, "lowest_empty": {"eV": 0.33, "share_near_the_defect": 0.39}}}, "over_the_lowest_form_eV": {"r²SCAN": 0.21}}, {"form": "D", "B": {"height_A": 2.17, "neighbours_A": {"Si": [2.0, 2.07, 2.21, 2.32, 2.51]}, "next_atom_beyond_those_A": 3.63, "Voronoi_volume_A3": 15.5, "from_the_nearest_Si_site_A": 0.19, "Bader_charge_e": -1.6}, "Si_atom_farthest_off_a_site": {"height_A": 0.87, "neighbours_A": {"B": [2.0]}, "next_atom_beyond_those_A": 2.54, "Voronoi_volume_A3": 23.2, "from_the_nearest_Si_site_A": 1.84}, "B_to_that_A": 2.0, "host_atoms_well_off_their_sites": 1, "levels": {"r²SCAN": {"highest_filled": {"eV": -0.32, "share_near_the_defect": 0.01}, "lowest_empty": {"eV": 0.55, "share_near_the_defect": 0.44}}}, "over_the_lowest_form_eV": {"r²SCAN": 0.33}}, {"form": "E", "B": {"height_A": 0.82, "neighbours_A": {"Si": [1.88, 1.89]}, "next_atom_beyond_those_A": 3.04, "Voronoi_volume_A3": 24.0, "from_the_nearest_Si_site_A": 1.06}, "host_atoms_well_off_their_sites": 1, "levels": {"r²SCAN": {"highest_filled": {"eV": -0.33, "share_near_the_defect": 0.01}, "lowest_empty": {"eV": 0.58, "share_near_the_defect": 0.49}}}, "over_the_lowest_form_eV": {"r²SCAN": 0.7}}, {"form": "F", "B": {"height_A": 0.75, "neighbours_A": {"Si": [1.87, 2.01, 2.01]}, "next_atom_beyond_those_A": 3.22, "Voronoi_volume_A3": 19.2, "from_the_nearest_Si_site_A": 1.02}, "host_atoms_well_off_their_sites": 1, "levels": {"r²SCAN": {"highest_filled": {"eV": -0.33, "share_near_the_defect": 0.01}, "lowest_empty": {"eV": 0.28, "share_near_the_defect": 0.46}}}, "over_the_lowest_form_eV": {"r²SCAN": 1.0}}], "main_hops": [{"hop": 1, "between_forms": ["A", "F"], "atoms_that_move_A": [["Si", 2.14], ["B", 2.05], ["Si", 0.99]], "B_at_the_top": {"height_A": 0.63, "neighbours_A": {"Si": [1.85, 1.92, 2.17]}, "next_atom_beyond_those_A": 3.15, "Voronoi_volume_A3": 19.9}, "levels": {"r²SCAN": {"highest_filled": {"eV": -0.33, "share_near_the_defect": 0.02}, "lowest_empty": {"eV": 0.34, "share_near_the_defect": 0.58}}, "HSE06": {"highest_filled": {"eV": -0.32, "share_near_the_defect": 0.02}, "lowest_empty": {"eV": 0.69, "share_near_the_defect": 0.59}}}, "top_over_its_two_ends_eV": {"r²SCAN": [1.14, 0.14]}, "top_over_the_lowest_form_eV": {"r²SCAN": 1.14}}, {"hop": 2, "between_forms": ["C", "F"], "atoms_that_move_A": [["B", 1.6], ["Si", 1.53]], "B_at_the_top": {"height_A": 0.63, "neighbours_A": {"Si": [1.86, 1.92, 2.18]}, "next_atom_beyond_those_A": 3.13, "Voronoi_volume_A3": 19.9}, "levels": {"r²SCAN": {"highest_filled": {"eV": -0.33, "share_near_the_defect": 0.01}, "lowest_empty": {"eV": 0.34, "share_near_the_defect": 0.56}}, "HSE06": {"highest_filled": {"eV": -0.32, "share_near_the_defect": 0.01}, "lowest_empty": {"eV": 0.69, "share_near_the_defect": 0.56}}}, "top_over_its_two_ends_eV": {"r²SCAN": [0.93, 0.14]}, "top_over_the_lowest_form_eV": {"r²SCAN": 1.14}}, {"hop": 3, "between_forms": ["one that isn't listed", "E"], "atoms_that_move_A": [["B", 0.98]], "B_at_the_top": {"height_A": 0.75, "neighbours_A": {"Si": [1.86, 1.98, 2.14]}, "next_atom_beyond_those_A": 3.21, "Voronoi_volume_A3": 21.1}, "levels": {"r²SCAN": {"highest_filled": {"eV": -0.33, "share_near_the_defect": 0.01}, "lowest_empty": {"eV": 0.26, "share_near_the_defect": 0.4}}}, "top_over_the_lowest_form_eV": {"r²SCAN": 1.15}}, {"hop": 4, "between_forms": ["B", "one that isn't listed"], "atoms_that_move_A": [["B", 2.05], ["Si", 2.01], ["Si", 1.0]], "B_at_the_top": {"height_A": 0.61, "neighbours_A": {"Si": [1.85, 1.94, 2.2]}, "next_atom_beyond_those_A": 3.12, "Voronoi_volume_A3": 20.6}, "levels": {"r²SCAN": {"highest_filled": {"eV": -0.33, "share_near_the_defect": 0.02}, "lowest_empty": {"eV": 0.39, "share_near_the_defect": 0.56}}, "HSE06": {"highest_filled": {"eV": -0.32, "share_near_the_defect": 0.02}, "lowest_empty": {"eV": 0.73, "share_near_the_defect": 0.57}}}, "top_over_the_lowest_form_eV": {"r²SCAN": 1.16}}, {"hop": 5, "between_forms": ["D", "E"], "atoms_that_move_A": [["Si", 2.0], ["B", 1.53], ["Si", 0.88]], "B_at_the_top": {"height_A": 1.94, "neighbours_A": {"Si": [1.92, 2.01, 2.1]}, "next_atom_beyond_those_A": 2.84, "Voronoi_volume_A3": 17.7}, "levels": {"r²SCAN": {"highest_filled": {"eV": -0.32, "share_near_the_defect": 0.01}, "lowest_empty": {"eV": -0.04, "share_near_the_defect": 0.58}}, "HSE06": {"highest_filled": {"eV": -0.31, "share_near_the_defect": 0.01}, "lowest_empty": {"eV": 0.25, "share_near_the_defect": 0.62}}}, "top_over_its_two_ends_eV": {"r²SCAN": [0.86, 0.5]}, "top_over_the_lowest_form_eV": {"r²SCAN": 1.2}}], "lowest_route_along_[1-10]": {"hops_in_a_repeat": 7, "repeat_A": {"[1-10]": 7.7, "[33-2]": 0.0}, "highest_hop": 2, "migration_barrier_eV": {"r²SCAN": 1.14, "HSE06": 1.23, "DD-PBE0": 1.18, "PBEsol": 1.43}}, "lowest_route_along_[33-2]": {"hops_in_a_repeat": 8, "repeat_A": {"[1-10]": 5.78, "[33-2]": 6.38}, "highest_hop": 5, "migration_barrier_eV": {"r²SCAN": 1.2, "HSE06": 1.33, "DD-PBE0": 1.27, "PBEsol": 1.44}}}], "result": {"in the perfect crystal": {"migration_barrier_eV": {"r²SCAN": 0.74, "HSE06": 0.76, "DD-PBE0": 0.82, "PBEsol": 1.13}}, "along [1-10]": {"migration_barrier_eV": {"r²SCAN": 1.14, "HSE06": 1.23, "DD-PBE0": 1.18, "PBEsol": 1.43}}, "along [33-2]": {"migration_barrier_eV": {"r²SCAN": 1.2, "HSE06": 1.33, "DD-PBE0": 1.27, "PBEsol": 1.44}}, "easiest_direction_less_the_perfect_crystal_eV": {"r²SCAN": 0.4, "HSE06": 0.47, "DD-PBE0": 0.36, "PBEsol": 0.3}, "agreement": "The methods agree on the sign. In r²SCAN, HSE06, DD-PBE0 and PBEsol the migration barrier is higher along the boundary. They span 0.17 eV, or 36% of the largest. A charged cell gives no segregation energy, so this doesn't say whether the boundary carries more or less than the crystal. A barrier can be higher only because the defect is bound.", "log10_rates": {"about": "The common logarithm of (kT/h) exp(−E/kT), per second, with that migration barrier as E. The prefactor is assumed, and entropies and correlation are left out, so it may be off by a few powers of ten. It's for a defect that is already there.", "at_400_C": {"easiest direction": {"r²SCAN": 4.6, "HSE06": 3.9, "DD-PBE0": 4.3, "PBEsol": 2.4, "spread": 2.2}, "perfect crystal": {"r²SCAN": 7.6, "HSE06": 7.5, "DD-PBE0": 7.0, "PBEsol": 4.7, "spread": 2.9}}, "at_1000_C": {"easiest direction": {"r²SCAN": 8.9, "HSE06": 8.6, "DD-PBE0": 8.8, "PBEsol": 7.8, "spread": 1.1}, "perfect crystal": {"r²SCAN": 10.5, "HSE06": 10.4, "DD-PBE0": 10.2, "PBEsol": 9.0, "spread": 1.5}}}}, "structures": {"of": "B as an interstitial, or on a site beside an interstitial Si atom, at the boundary, relaxed in r²SCAN", "cell_A": [[9.6241, 6.3839, 0.0], [-3.8497, 12.7679, 0.0], [0.0, 0.0, 33.8121]], "boundary_at_z_A": 16.91, "symbols": "Si Si Si Si Si Si Si Si Si Si Si Si Si Si Si Si Si Si Si Si Si Si Si Si Si Si Si Si Si Si Si Si Si Si Si Si Si Si Si Si Si Si Si Si Si Si Si Si Si Si Si Si Si Si Si Si Si Si Si Si Si Si Si Si Si Si Si Si Si Si Si Si Si Si Si Si Si Si Si Si Si Si Si Si Si Si Si Si Si Si Si Si Si Si Si Si Si Si Si Si Si Si Si Si Si Si Si Si Si Si Si Si Si Si Si Si Si Si Si Si Si Si Si Si Si Si Si Si Si Si Si Si Si Si Si Si Si Si Si Si Si Si Si Si Si Si Si Si Si Si Si Si Si Si Si Si Si Si Si Si Si Si Si Si Si Si Si Si Si Si Si Si Si Si Si Si Si Si Si Si Si Si Si Si Si Si Si Si Si Si Si Si Si Si Si Si Si Si Si Si Si Si Si Si Si Si Si Si Si Si Si Si Si Si Si Si Si Si Si Si Si Si Si Si Si Si Si Si Si Si Si Si Si Si Si Si Si Si Si Si B", "lowest_form_A": [[4.8, 5.79, 0.0], [2.8, 4.47, 0.0], [8.7, 6.03, 0.0], [6.86, 4.53, 0.0], [2.2, 3.12, 1.83], [7.44, 3.18, 1.84], [2.82, 0.79, 2.0], [2.82, 0.79, 31.82], [7.44, 3.18, 31.97], [2.2, 3.12, 31.98], [6.72, 12.17, 0.0], [4.72, 10.86, 0.0], [10.63, 12.41, 0.0], [8.78, 10.91, 0.0], [4.13, 9.5, 1.83], [9.37, 9.57, 1.84], [4.75, 7.17, 2.0], [4.75, 7.17, 31.82], [9.37, 9.57, 31.97], [4.13, 9.5, 31.98], [8.65, 18.56, 0.0], [6.65, 17.24, 0.0], [12.55, 18.8, 0.0], [10.71, 17.3, 0.0], [6.05, 15.88, 1.83], [11.29, 15.95, 1.84], [6.67, 13.56, 2.0], [6.67, 13.56, 31.82], [11.29, 15.95, 31.97], [6.05, 15.88, 31.98], [6.79, 0.9, 2.02], [4.82, 0.35, 3.23], [0.94, 0.2, 3.32], [6.81, 4.4, 3.76], [2.82, 4.28, 3.8], [4.84, 3.76, 4.92], [8.64, 3.79, 5.1], [4.82, 1.44, 5.32], [0.95, 1.43, 5.37], [2.9, 0.87, 6.57], [6.72, 0.85, 6.6], [4.82, 4.93, 6.99], [8.66, 4.94, 7.13], [2.92, 4.35, 8.28], [6.71, 4.36, 8.29], [2.92, 2.02, 8.63], [6.71, 2.02, 8.64], [0.96, 1.44, 9.79], [4.81, 1.44, 9.94], [2.9, 5.52, 10.32], [6.72, 5.51, 10.35], [8.68, 4.94, 11.55], [4.8, 4.94, 11.6], [0.97, 2.58, 11.82], [4.78, 2.63, 12.01], [6.79, 2.08, 13.13], [2.81, 1.98, 13.16], [8.69, 6.13, 13.62], [4.8, 6.02, 13.69], [2.83, 5.49, 14.89], [6.79, 5.55, 14.96], [2.2, 3.21, 15.07], [7.51, 3.1, 15.16], [5.79, 3.69, 16.91], [1.0, 0.37, 16.91], [5.04, 0.7, 16.91], [2.87, 1.88, 16.91], [7.51, 3.1, 18.65], [2.2, 3.21, 18.74], [6.79, 5.55, 18.85], [2.83, 5.49, 18.92], [4.8, 6.02, 20.12], [8.69, 6.13, 20.2], [2.81, 1.98, 20.65], [6.79, 2.08, 20.68], [4.78, 2.63, 21.81], [0.97, 2.58, 21.99], [4.8, 4.94, 22.21], [8.68, 4.94, 22.26], [6.72, 5.51, 23.46], [2.9, 5.52, 23.49], [4.81, 1.44, 23.88], [0.96, 1.44, 24.02], [6.71, 2.02, 25.17], [2.92, 2.02, 25.18], [6.71, 4.36, 25.52], [2.92, 4.35, 25.54], [8.66, 4.94, 26.68], [4.82, 4.93, 26.82], [6.72, 0.85, 27.22], [2.9, 0.87, 27.24], [0.95, 1.43, 28.44], [4.82, 1.44, 28.49], [8.64, 3.79, 28.71], [4.84, 3.76, 28.9], [2.82, 4.28, 30.01], [6.81, 4.4, 30.05], [0.94, 0.2, 30.49], [4.82, 0.35, 30.58], [6.79, 0.9, 31.79], [8.72, 7.28, 2.03], [6.74, 6.73, 3.23], [2.87, 6.59, 3.32], [8.74, 10.79, 3.76], [4.75, 10.67, 3.8], [6.76, 10.14, 4.92], [10.57, 10.17, 5.11], [6.75, 7.83, 5.32], [2.87, 7.81, 5.36], [4.83, 7.26, 6.56], [8.64, 7.23, 6.59], [6.75, 11.32, 6.99], [10.58, 11.32, 7.13], [4.85, 10.73, 8.27], [8.63, 10.74, 8.3], [4.84, 8.4, 8.63], [8.63, 8.41, 8.64], [2.89, 7.82, 9.79], [6.73, 7.83, 9.93], [4.84, 11.9, 10.32], [8.64, 11.89, 10.36], [10.59, 11.32, 11.56], [6.72, 11.32, 11.62], [2.91, 8.96, 11.82], [6.72, 9.0, 12.0], [8.72, 8.45, 13.13], [4.75, 8.37, 13.17], [10.6, 12.57, 13.59], [6.72, 12.42, 13.71], [4.73, 11.92, 14.92], [8.73, 11.96, 14.91], [4.11, 9.62, 15.08], [9.36, 9.64, 15.08], [8.81, 8.28, 16.91], [2.85, 6.74, 16.91], [6.77, 7.01, 16.91], [4.69, 8.25, 16.91], [9.36, 9.64, 18.74], [4.11, 9.62, 18.73], [8.73, 11.96, 18.9], [4.73, 11.92, 18.9], [6.72, 12.42, 20.1], [10.6, 12.57, 20.22], [4.75, 8.37, 20.64], [8.72, 8.45, 20.68], [6.72, 9.0, 21.81], [2.91, 8.96, 22.0], [6.72, 11.32, 22.2], [10.59, 11.32, 22.25], [8.64, 11.89, 23.45], [4.84, 11.9, 23.49], [6.73, 7.83, 23.88], [2.89, 7.82, 24.02], [8.63, 8.41, 25.17], [4.84, 8.4, 25.18], [8.63, 10.74, 25.52], [4.85, 10.73, 25.54], [10.58, 11.32, 26.68], [6.75, 11.32, 26.83], [8.64, 7.23, 27.22], [4.83, 7.26, 27.25], [2.87, 7.81, 28.45], [6.75, 7.83, 28.5], [10.57, 10.17, 28.71], [6.76, 10.14, 28.9], [4.75, 10.67, 30.01], [8.74, 10.79, 30.05], [2.87, 6.59, 30.49], [6.74, 6.73, 30.58], [8.72, 7.28, 31.79], [10.64, 13.67, 2.03], [8.67, 13.12, 3.23], [4.79, 12.97, 3.32], [10.66, 17.17, 3.76], [6.67, 17.05, 3.8], [8.69, 16.53, 4.92], [12.49, 16.55, 5.1], [8.67, 14.21, 5.32], [4.8, 14.2, 5.37], [6.75, 13.64, 6.57], [10.57, 13.62, 6.6], [8.67, 17.7, 6.99], [12.51, 17.7, 7.12], [6.77, 17.12, 8.28], [10.56, 17.12, 8.29], [6.76, 14.79, 8.64], [10.55, 14.79, 8.64], [4.81, 14.21, 9.81], [8.65, 14.21, 9.93], [6.76, 18.3, 10.33], [10.57, 18.27, 10.34], [12.53, 17.7, 11.53], [8.66, 17.71, 11.61], [4.83, 15.36, 11.84], [8.65, 15.39, 12.0], [10.66, 14.87, 13.12], [6.67, 14.75, 13.16], [12.53, 18.93, 13.56], [8.68, 18.81, 13.69], [6.71, 18.25, 14.9], [10.69, 18.4, 14.94], [6.12, 15.96, 15.1], [11.28, 16.05, 15.09], [10.68, 14.68, 16.91], [4.63, 13.28, 16.91], [8.7, 13.33, 16.91], [6.64, 14.58, 16.91], [11.28, 16.05, 18.73], [6.12, 15.96, 18.71], [10.69, 18.4, 18.88], [6.71, 18.25, 18.91], [8.68, 18.81, 20.12], [12.53, 18.93, 20.25], [6.67, 14.75, 20.65], [10.66, 14.87, 20.69], [8.65, 15.39, 21.81], [4.83, 15.36, 21.98], [8.66, 17.71, 22.21], [12.53, 17.7, 22.28], [10.57, 18.27, 23.47], [6.76, 18.3, 23.48], [8.65, 14.21, 23.88], [4.81, 14.21, 24.0], [10.55, 14.79, 25.17], [6.76, 14.79, 25.17], [10.56, 17.12, 25.53], [6.77, 17.12, 25.53], [12.51, 17.7, 26.69], [8.67, 17.7, 26.82], [10.57, 13.62, 27.22], [6.75, 13.64, 27.24], [4.8, 14.2, 28.45], [8.67, 14.21, 28.49], [12.49, 16.55, 28.71], [8.69, 16.53, 28.9], [6.67, 17.05, 30.01], [10.66, 17.17, 30.05], [4.79, 12.97, 30.49], [8.67, 13.12, 30.58], [10.64, 13.67, 31.79], [6.87, 1.92, 16.91]], "top_of_the_easiest_route_A": [[4.8, 5.79, 0.0], [2.8, 4.47, 0.0], [8.7, 6.03, 0.0], [6.86, 4.53, 0.0], [2.2, 3.12, 1.83], [7.44, 3.18, 1.84], [2.82, 0.79, 2.0], [2.82, 0.79, 31.82], [7.44, 3.18, 31.97], [2.2, 3.12, 31.98], [6.72, 12.17, 0.0], [4.72, 10.86, 0.0], [10.63, 12.41, 0.0], [8.78, 10.91, 0.0], [4.13, 9.5, 1.83], [9.37, 9.57, 1.84], [4.75, 7.17, 2.0], [4.75, 7.17, 31.82], [9.37, 9.57, 31.97], [4.13, 9.5, 31.98], [8.65, 18.56, 0.0], [6.65, 17.24, 0.0], [12.55, 18.8, 0.0], [10.71, 17.3, 0.0], [6.05, 15.88, 1.83], [11.29, 15.95, 1.84], [6.67, 13.56, 2.0], [6.67, 13.56, 31.82], [11.29, 15.95, 31.97], [6.05, 15.88, 31.98], [6.8, 0.9, 2.02], [4.82, 0.36, 3.22], [0.95, 0.21, 3.32], [6.83, 4.41, 3.76], [2.84, 4.29, 3.79], [4.85, 3.77, 4.91], [8.66, 3.8, 5.1], [4.84, 1.46, 5.3], [0.97, 1.44, 5.36], [2.93, 0.89, 6.55], [6.74, 0.86, 6.58], [4.85, 4.95, 6.97], [8.69, 4.96, 7.12], [2.95, 4.38, 8.26], [6.74, 4.38, 8.27], [2.96, 2.05, 8.61], [6.74, 2.04, 8.62], [1.01, 1.47, 9.78], [4.85, 1.47, 9.91], [2.95, 5.56, 10.3], [6.76, 5.53, 10.33], [8.72, 4.98, 11.52], [4.85, 4.97, 11.57], [1.03, 2.64, 11.79], [4.85, 2.66, 11.98], [6.89, 2.14, 13.06], [2.87, 2.03, 13.13], [8.74, 6.23, 13.55], [4.84, 6.04, 13.66], [2.87, 5.49, 14.88], [6.86, 5.66, 14.87], [2.18, 3.21, 15.05], [7.64, 3.4, 14.93], [7.07, 2.05, 16.7], [0.75, 0.33, 16.92], [4.2, 0.26, 17.28], [2.51, 1.86, 16.94], [7.38, 3.26, 18.7], [2.09, 3.2, 18.8], [6.76, 5.58, 18.89], [2.79, 5.48, 18.93], [4.77, 6.02, 20.13], [8.61, 6.17, 20.24], [2.76, 1.96, 20.7], [6.74, 2.08, 20.66], [4.74, 2.61, 21.82], [0.92, 2.56, 22.03], [4.76, 4.93, 22.22], [8.62, 4.93, 22.28], [6.67, 5.49, 23.48], [2.87, 5.52, 23.5], [4.77, 1.43, 23.89], [0.92, 1.42, 24.05], [6.66, 2.01, 25.18], [2.88, 2.01, 25.2], [6.67, 4.34, 25.54], [2.89, 4.34, 25.55], [8.61, 4.93, 26.71], [4.79, 4.93, 26.84], [6.69, 0.84, 27.23], [2.88, 0.86, 27.26], [0.93, 1.43, 28.46], [4.8, 1.44, 28.5], [8.62, 3.78, 28.73], [4.82, 3.75, 28.91], [2.81, 4.28, 30.01], [6.79, 4.4, 30.07], [0.94, 0.2, 30.5], [4.81, 0.34, 30.59], [6.79, 0.9, 31.79], [8.72, 7.29, 2.02], [6.75, 6.74, 3.22], [2.87, 6.59, 3.32], [8.75, 10.8, 3.75], [4.76, 10.68, 3.79], [6.78, 10.15, 4.9], [10.58, 10.18, 5.09], [6.77, 7.84, 5.31], [2.9, 7.83, 5.35], [4.85, 7.27, 6.55], [8.67, 7.25, 6.58], [6.78, 11.34, 6.97], [10.62, 11.34, 7.11], [4.88, 10.76, 8.25], [8.67, 10.76, 8.27], [4.88, 8.43, 8.61], [8.67, 8.43, 8.62], [2.93, 7.85, 9.77], [6.77, 7.85, 9.9], [4.88, 11.94, 10.29], [8.69, 11.91, 10.32], [10.65, 11.38, 11.53], [6.77, 11.34, 11.56], [2.96, 9.0, 11.8], [6.75, 9.02, 11.97], [8.78, 8.52, 13.07], [4.78, 8.37, 13.14], [10.65, 12.59, 13.59], [6.8, 12.44, 13.64], [4.84, 11.86, 14.85], [8.76, 12.0, 14.9], [4.15, 9.59, 15.06], [9.34, 9.67, 15.06], [8.66, 8.34, 16.9], [2.83, 6.73, 16.9], [6.71, 6.98, 16.9], [4.66, 8.23, 16.91], [9.26, 9.65, 18.76], [4.08, 9.57, 18.76], [8.68, 11.98, 18.91], [4.71, 11.87, 18.9], [6.68, 12.41, 20.13], [10.56, 12.51, 20.25], [4.7, 8.35, 20.67], [8.67, 8.47, 20.72], [6.66, 8.99, 21.84], [2.88, 8.96, 22.02], [6.68, 11.31, 22.22], [10.56, 11.3, 22.29], [8.6, 11.87, 23.48], [4.79, 11.9, 23.5], [6.69, 7.81, 23.91], [2.86, 7.81, 24.04], [8.59, 8.4, 25.2], [4.81, 8.4, 25.21], [8.59, 10.73, 25.54], [4.81, 10.73, 25.55], [10.55, 11.31, 26.69], [6.71, 11.31, 26.84], [8.61, 7.22, 27.24], [4.8, 7.25, 27.26], [2.85, 7.81, 28.46], [6.72, 7.82, 28.51], [10.55, 10.16, 28.72], [6.74, 10.14, 28.9], [4.73, 10.67, 30.01], [8.72, 10.78, 30.06], [2.86, 6.58, 30.5], [6.74, 6.73, 30.59], [8.71, 7.29, 31.79], [10.65, 13.67, 2.02], [8.67, 13.12, 3.22], [4.8, 12.98, 3.32], [10.68, 17.18, 3.75], [6.69, 17.06, 3.79], [8.7, 16.54, 4.9], [12.51, 16.57, 5.09], [8.7, 14.22, 5.3], [4.82, 14.21, 5.35], [6.78, 13.66, 6.54], [10.6, 13.63, 6.57], [8.7, 17.72, 6.97], [12.54, 17.72, 7.11], [6.81, 17.15, 8.27], [10.58, 17.14, 8.27], [6.82, 14.82, 8.6], [10.6, 14.81, 8.61], [4.86, 14.23, 9.75], [8.7, 14.23, 9.9], [6.81, 18.33, 10.31], [10.61, 18.3, 10.33], [12.58, 17.73, 11.51], [8.71, 17.74, 11.6], [4.91, 15.39, 11.76], [8.71, 15.41, 11.96], [10.7, 14.9, 13.11], [6.74, 14.76, 13.1], [12.65, 18.99, 13.53], [8.72, 18.88, 13.68], [6.75, 18.31, 14.86], [10.75, 18.43, 14.88], [6.19, 16.02, 15.0], [11.33, 16.08, 15.09], [10.67, 14.68, 16.89], [4.86, 13.1, 16.86], [8.68, 13.36, 16.9], [6.66, 14.66, 16.88], [11.25, 15.9, 18.8], [6.0, 15.96, 18.74], [10.51, 18.12, 19.14], [6.61, 18.24, 18.95], [8.52, 18.76, 20.25], [12.48, 18.93, 20.21], [6.61, 14.74, 20.66], [10.61, 14.79, 20.76], [8.58, 15.36, 21.84], [4.77, 15.34, 21.99], [8.57, 17.66, 22.31], [12.48, 17.7, 22.27], [10.53, 18.26, 23.48], [6.68, 18.27, 23.55], [8.61, 14.19, 23.91], [4.77, 14.2, 24.02], [10.52, 14.78, 25.18], [6.72, 14.78, 25.2], [10.53, 17.11, 25.54], [6.72, 17.1, 25.58], [12.48, 17.7, 26.7], [8.64, 17.7, 26.84], [10.54, 13.61, 27.23], [6.72, 13.63, 27.26], [4.77, 14.19, 28.46], [8.65, 14.21, 28.5], [12.48, 16.55, 28.72], [8.67, 16.52, 28.9], [6.66, 17.05, 30.01], [10.65, 17.17, 30.06], [4.78, 12.97, 30.5], [8.66, 13.11, 30.58], [10.64, 13.67, 31.79], [1.82, 13.57, 16.27]]}, "run_times": ["search for forms and paths on the learned potential PET-MAD (241 atoms): 6,123 s on 16 vCPUs (AMD EPYC 9755).", "r²SCAN relaxations of forms, paths and saddles in the DFT code, 65 runs (241 atoms): 10 to 264 s each on one H100.", "search for forms and paths on the learned potential PET-MAD, 20 runs (217 to 241 atoms): 5 to 6,831 s each on 8 vCPUs (AMD EPYC, AMD EPYC 9755, Intel Xeon).", "r²SCAN single point, with a search for lower electronic states, in the DFT code, 12 runs (240 to 241 atoms): 13 to 22 s each on one H100.", "HSE06 stresses of the perfect crystal, for its lattice, in the DFT code (2 atoms): 7 s on 16 vCPUs (AMD EPYC).", "HSE06 single point, with a search for lower electronic states, in the DFT code, 10 runs (216 to 241 atoms): 24 to 39 s each on one H100.", "r²SCAN electronic permittivity of the perfect crystal (2 atoms): 3 s on 16 vCPUs (AMD EPYC).", "DD-PBE0 stresses of the perfect crystal, for its lattice, in the DFT code (2 atoms): 12 s on 16 vCPUs (AMD EPYC).", "DD-PBE0 single point, with a search for lower electronic states, in the DFT code, 9 runs (217 to 241 atoms): 27 to 43 s each on one H100.", "PBEsol stresses of the perfect crystal, for its lattice, in the DFT code (2 atoms): 3 s on 16 vCPUs (AMD EPYC).", "PBEsol single point, with a search for lower electronic states, in the DFT code, 7 runs (240 to 241 atoms): 13 to 17 s each on one H100.", "r²SCAN band edges of the perfect crystal (2 atoms): 3 s on 16 vCPUs (AMD EPYC).", "HSE06 band edges of the perfect crystal (2 atoms): 5 s on 16 vCPUs (AMD EPYC).", "DD-PBE0 band edges of the perfect crystal (2 atoms): 5 s on 16 vCPUs (AMD EPYC).", "PBEsol band edges of the perfect crystal (2 atoms): 3 s on 16 vCPUs (AMD EPYC).", "r²SCAN relaxations of forms, paths and saddles in the DFT code, 28 runs (217 atoms): 91 to 1,966 s each on 8 vCPUs (AMD EPYC, AMD EPYC 9755, Intel Xeon).", "r²SCAN single point, with a search for lower electronic states, in the DFT code, 5 runs (216 to 217 atoms): 214 to 431 s each on 8 vCPUs (AMD EPYC, AMD EPYC 9755).", "PBEsol single point, with a search for lower electronic states, in the DFT code, 3 runs (216 to 217 atoms): 182 to 308 s each on 8 vCPUs (AMD EPYC, AMD EPYC 9755).", "DD-PBE0 single point, with a search for lower electronic states, in the DFT code (216 atoms): 28 s on one H200."]}